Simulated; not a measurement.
{"formula": "MgTi2O4", "space_group": "P1", "property": "orbital make-up of the electronic states", "method": {"name": "r²SCAN+U (U = 1.4 eV on Ti), with Löwdin's projections of the states", "program": "our DFT code", "known_error": "In our tests on eleven compounds of Cr to Ni, VASP's U, which acts on other orbitals than our DFT code's, gave the d states 1 to 9 points more of the valence edge, in one made the lowest empty state another band's, and moved the d states' centre up by up to 0.4 eV and the anion's p down by up to 0.6 in the five where those were compared, while another choice of orbitals often changes a share by 10 to 60% of itself."}, "notes": ["Our DFT code projects the states on free atoms' orbitals, made orthogonal by Löwdin's method, and our own script averages over energy, so counts and shares are approximate.", "A shell's centre is the mean energy of the middle 80% of its filled states, over all its element's atoms, and its marks are the means around their 10% and 90% points. Its count includes its share of the bonds, so a formally empty shell has one too.", "What a shell has below the lowest energy that is counted, as in the 2s bands of N, O and F, is left out, so its count can be short.", "Energies are from the valence-band top, and states are counted down to −12 eV. A shell may have gaps between its marks, so its centre is a mean and needn't be a level. Weight in a distant band can pull a mark far out, and the centre too.", "The U lowers the filled states of the shell that it acts on and raises the empty ones, so these figures depend on its size.", "The shares of the highest filled and the lowest empty state are means over any states that are degenerate with them. Those within 0.3 eV can differ, since a flatter band nearby can outweigh that state.", "The rest of the states lies in shells that aren't named, such as most elements' outer s, or in no orbital, as between the atoms. Most metals' empty p shells aren't projected on, so their neighbours' counts and shares take in part of that weight.", "The remaining notes are on the crystal's structure and ground state.", "r²SCAN+U can choose the wrong magnetic order, or give one to a crystal that really has none.", "A U can give moments to a compound with one d electron that really has none, as it does the metal SrVO₃, and VO₂, whose ions really pair.", "With a U, an order of the d orbitals can distort a crystal far more than it really does."], "caution": "The crystal's structure or ground state is in some doubt; see the notes after the results.", "structure": {"cell": {"a": 5.991, "b": 6.038, "c": 14.913, "alpha": 90.61, "beta": 90.02, "gamma": 119.53}, "sites": [["Mg", "1a", 0, 0, 0], ["Mg", "1a", 0.0012, 0.0057, 0.6242], ["Mg", "1a", 0.3319, 0.6663, 0.9587], ["Mg", "1a", 0.6623, 0.3349, 0.2942], ["Mg", "1a", 0.6664, 0.3395, 0.6676], ["Mg", "1a", 0.9983, 0.0063, 0.3778], ["Ti", "1a", 0.1626, 0.8267, 0.1694], ["Ti", "1a", 0.1635, 0.3302, 0.1688], ["Ti", "1a", 0.3259, 0.167, 0.8351], ["Ti", "1a", 0.3303, 0.6734, 0.3362], ["Ti", "1a", 0.3316, 0.6692, 0.7108], ["Ti", "1a", 0.501, 0.5046, 0.5025], ["Ti", "1a", 0.5079, 0.0158, 0.5033], ["Ti", "1a", 0.6629, 0.3311, 0.043], ["Ti", "1a", 0.6651, 0.8348, 0.1678], ["Ti", "1a", 0.8315, 0.1626, 0.8357], ["Ti", "1a", 0.8379, 0.6763, 0.8357], ["Ti", "1a", 0.9935, 0.5035, 0.5033], ["O", "1a", 0.0163, 0.5205, 0.2459], ["O", "1a", 0.1468, 0.8373, 0.9121], ["O", "1a", 0.1633, 0.31, 0.9144], ["O", "1a", 0.1684, 0.3651, 0.4222], ["O", "1a", 0.1896, 0.8309, 0.4201], ["O", "1a", 0.3129, 0.1427, 0.0903], ["O", "1a", 0.3347, 0.6623, 0.0919], ["O", "1a", 0.3367, 0.6827, 0.5812], ["O", "1a", 0.3563, 0.2001, 0.5795], ["O", "1a", 0.4728, 0.509, 0.2492], ["O", "1a", 0.495, 0.98, 0.2477], ["O", "1a", 0.5011, 0.0253, 0.7534], ["O", "1a", 0.5141, 0.4993, 0.7579], ["O", "1a", 0.6414, 0.8156, 0.4231], ["O", "1a", 0.6637, 0.3372, 0.4247], ["O", "1a", 0.6676, 0.3421, 0.9132], ["O", "1a", 0.6875, 0.8616, 0.9127], ["O", "1a", 0.8138, 0.1755, 0.5799], ["O", "1a", 0.8329, 0.6494, 0.5812], ["O", "1a", 0.8344, 0.6856, 0.0853], ["O", "1a", 0.8484, 0.1632, 0.0902], ["O", "1a", 0.9798, 0.4792, 0.7575], ["O", "1a", 0.9957, 0.0005, 0.2445], ["O", "1a", 0.9964, 0.9985, 0.7571]], "relaxed_in": "r²SCAN+U (U = 1.4 eV on Ti)", "starting_structure": "a calculated one from the Materials Project"}, "values": {"filled_shells": {"Ti 3d": {"electrons_per_atom": 2.1, "centre_eV": -3.64, "lower_mark_eV": -6.8, "upper_mark_eV": -0.2}, "O 2p": {"electrons_per_atom": 5.1, "centre_eV": -5.23, "lower_mark_eV": -6.8, "upper_mark_eV": -3.9}}, "shares_within_0.3_eV_of_the_valence_band_top_percent": {"Ti 3d": 83, "O 2p": 15, "the rest": 2}, "shares_within_0.3_eV_of_the_conduction_band_bottom_percent": {"Ti 3d": 91, "O 2p": 7, "the rest": 2}, "shares_of_the_highest_filled_state_percent": {"Ti 3d": 82, "O 2p": 16, "the rest": 2}, "shares_of_the_lowest_empty_state_percent": {"Ti 3d": 93, "O 2p": 6, "the rest": 2}, "other_spins_edge_below_the_valence_band_top_eV": 0.05, "other_spins_edge_above_the_conduction_band_bottom_eV": 0.15, "top_and_bottom_have_opposite_spins": true}, "ground_state": {"method": "r²SCAN+U", "program": "our DFT code", "energy_above_hull_meV_per_atom": 23, "magnetic_order": "ferrimagnetic", "kind_of_order_is_decided_in_this_method": false}, "notes_on_the_results": {"notes": ["The remaining notes are on the crystal's structure and ground state.", "The crystal's relaxation began in space group P3m1 with 42 atoms in the primitive cell, and didn't keep that symmetry.", "The crystal lies 23 meV per atom above another structure of this formula, one from the Materials Project in space group P4_1.", "The magnetic order is undecided, since the lowest states are too close to rank with confidence.", "The electrons with a U may settle in several states, and this is the lowest that a search found in this cell."]}, "run_times": {"this_property": ["Our DFT code, r²SCAN+U single point with density of states (42 atoms, 108 k-points, 484-point k-mesh for the density of states, spin-polarised): 22 min on 16 vCPUs (AMD EPYC)."]}}